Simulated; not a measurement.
{"formula": "Sr3Co(CN)3", "space_group": "P6_3/m", "property": "point defect", "of": {"defect": "Sr vacancy"}, "method": {"name": "HSE06 supercell at one k-point, with the atoms held where r²SCAN left them after a search in PBEsol, and corrected for its size", "program": "VASP 6.6.1, with our DFT code for the band gap and the permittivities, and pydefect 0.10.1 for the correction"}, "notes": ["Charges from +2 to −2 were calculated, in a supercell of 60 atoms whose images lie 10.2 Å apart. There, at one mean-value k-point, away from Γ, VASP relaxed eight defect structures with PBEsol, and then, with r²SCAN, the best at each charge that the defect held. A relaxation stops, often at its first step in the second functional, once it is predicted to gain under 4 meV more in the first or 8 meV in the second, and that gain is counted. One that runs out of steps may have up to 50 meV left. The size correction (after Kumagai and Oba) uses a static permittivity of 10.2 to 12.8 by axis.", "VASP then ran HSE06 on one of the defect's structures and on the perfect cell, with the atoms held. Those are the states that were stable in r²SCAN or might become so, and the hybrid hasn't tested any other charge. The valence-band top is the perfect cell's highest level, moved by r²SCAN's step from its k-point to the true top, and the gap of 1.7 eV is HSE06's by our DFT code.", "HSE06 may make the gap of a non-magnetic compound of Co far too wide, as it does pyrite's by over 1 eV, so levels may lie nearer one edge or both than is given.", "The remaining notes are on the crystal's structure and ground state.", "The gap in r²SCAN is typically 20 to 30% too narrow, by our tests."], "caution": "Some of these results are doubtful; see the notes after them.", "values": {"host_band_gap_eV": 1.69, "stable_charges": null, "transition_levels": [{"charges": "0/-1", "above_valence_band_eV": null, "below_conduction_band_eV": null}, {"charges": "-1/-2", "above_valence_band_eV": null, "below_conduction_band_eV": null}]}, "structure": {"cell": {"a": 8.68, "c": 5.389}, "sites": [["Sr", "6h", 0.372, 0.0655, 0.25], ["Co", "2c", "1/3", "2/3", 0.25], ["C", "6h", 0.1492, 0.6957, 0.25], ["N", "6h", 0.0236, 0.7248, 0.25]], "relaxed_in": "r²SCAN", "starting_structure": "a calculated one from the Materials Project"}, "ground_state": {"method": "r²SCAN", "program": "our DFT code", "energy_above_hull_meV_per_atom": 0, "magnetic_order": "none"}, "notes_on_the_results": {"notes": ["As the Fermi level rises through the gap, the defect's charge seems to go from 0 to −1, then −2. (0/−1) isn't settled: at a charge of 0, a further hole may well be held like the one before it, but this method can't show by how much. (−1/−2) isn't settled: at a charge of −1, its hole might trap itself in so polar a crystal, and no distortion that would trap it was calculated. It isn't known whether the defect can turn positive.", "Counting from the valence-band top, the study from r²SCAN's energies, in the same gap, has (0/−1) not settled; (−1/−2) not settled. Not all of that study's levels are settled.", "At a charge of −2, its 4 nearest N (at first 2.55 to 2.99 Å away) move about 0.15 Å outwards, and its 4 nearest C (at first 2.79 to 2.93 Å away) move about 0.05 Å outwards.", "The study in r²SCAN has these doubts, which the hybrid hasn't tested. Two or more of the vacancy's holes can bond the anions around it in many ways, and the search began from few of those. In our tests on cations' vacancies a wider one lowered some states by over 1 eV, and changed the stable charges of 25 of 38, mostly by adding a positive one low in the gap. So at the charges that hold that many holes the energy may be too high, and a stable charge or a level may be missing or wrong."], "on_the_method": {"known_error": "This sort of defect wasn't checked systematically, but donors' levels deeper than 0.1 eV were 0.3 eV from measured ones on average, and anion vacancies' 0.5 eV."}}, "run_times": {"this_property": ["Our DFT code, r²SCAN single point (20 atoms, 45 k-points): 8 s on 4 vCPUs (Intel Xeon 6975P-C).", "Our DFT code, HSE06 single point with band energies (20 atoms, 45 k-points, bands at 1 k-point): 74 s on 16 vCPUs (AMD EPYC).", "Our DFT code, r²SCAN single point with band energies (20 atoms, 96 k-points, bands at 4 k-points): 18 s on 4 vCPUs (AMD EPYC).", "Our DFT code, r²SCAN DFPT Γ-point phonons, permittivity and Born charges with their ground state (20 atoms, 45 k-points, further k-points of its own for the field's response): 50 s on 16 vCPUs (AMD EPYC).", "pydefect, finite-size charge corrections, 9 runs: 2 to 3 s each on 4 vCPUs (AMD EPYC), summing to 23 s.", "Its runs, timed or not, include those on the perfect crystal, and the semilocal search for the defect's structures."]}}